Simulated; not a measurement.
{"material": "amorphous B₆₅Ca₃₅ oxide", "family": "silicate glasses and oxynitrides", "design": {"base": "B", "second": "Ca", "second_percent": 35, "third": null, "third_percent": 0, "fourth": null, "fourth_percent": 0, "nitrogen": 0}, "nominal_atomic_percent": {"B": 27.96, "Ca": 15.05, "O": 56.99}, "method": "The learned potential PET-MAD-S 1.6 cooled 6 melts of about 100 atoms (starting temperature 2500 to 2900 K) at 69 to 81 K/ps, with its pressure corrected to DFT's, to 45% of their starting temperature, and then to 300 K in a few ps. r²SCAN+rVV10 then relaxed each glass's atoms and volume at 0 K. Springs kept the hot anions from pairing. So fast a quench leaves more disorder than a real glass has, and the composition may really crystallise or unmix. VASP then calculated the cells in r²SCAN+rVV10 at one k-point, without spin. A cell counts as relaxed if no force is over 0.15 eV/Å. A learned potential proposes how the ions follow a strain or a field, and directions in which it slides are pinned. That can leave one cell's modulus a fifth too high. The moduli are Voigt's averages, an upper bound. Neighbours are counted within 1.32 times the cation's usual distance to its three nearest anions, and their means are over the cations. The mean bond length averages each kind of bond's median. The formation energy is from the elements' crystals and molecules, whose runs had their own cutoff and k-meshes, with no correction. The electrons' responses are plain r²SCAN's. The spectrum is of independent electrons on a finer mesh, with the empty bands raised by HSE06's shift. Tauc's line is fitted where α is 30,000 to 200,000 per cm, and no gap is given where it ends well below the cells' lowest transitions. The index is at 633 nm, from ε∞ in a finite field, with that spectrum's dispersion.", "check_against_measurements": {"summary": "Against measurements on dense films and bulk glasses of oxides and oxynitrides, this method's mean error, and its root-mean-square error in a change, were: density 1% low and 5% (45 cases); Young's modulus 18% low and 21% (29 cases); index 1% high and 3% (34 cases); dielectric constant κ 3% low and 37% (76 cases); Tauc gap 13% low and 23% (31 cases, and 1 with no value). Over amorphous materials of all sorts, they were 1% high and 2% for 50 bond lengths, and 1% high and 13% for 53 coordination numbers. No formation energy or thermal conductivity was compared.", "properties": {"density": {"bar": "met", "least_change_taken_as_resolved": "12%"}, "Young's modulus": {"bar": "missed, with an error in a change of 21% (23% among films), against a bar of 11% and 64% for predicting no change", "least_change_taken_as_resolved": "26%"}, "refractive index": {"bar": "missed, with an error in a change of 4.1% among films, against a bar of 3.5% and 19% for predicting no change", "least_change_taken_as_resolved": "7%"}, "dielectric constant κ": {"bar": "missed, with an error in a change of 37% (45% among films), against a bar of 15% and 90% for predicting no change", "least_change_taken_as_resolved": "57%"}, "Tauc gap": {"bar": "missed, with an error in a change of 23%, against a bar of 9% and 39% for predicting no change", "least_change_taken_as_resolved": "26%"}, "mean bond length": {"bar": "missed, with an error in a change of 2.7% among films, against a bar of 2% and 22% for predicting no change", "least_change_taken_as_resolved": "4%"}, "mean coordination number": {"bar": "missed, with an error in a change of 13% (15% among films), against a bar of 10% and 69% for predicting no change", "least_change_taken_as_resolved": "17%"}}}, "density_g_per_cm3": {"mean": 2.591, "standard_error": 0.027, "cells": 6}, "youngs_modulus_gpa": {"mean": 61.252, "standard_error": 2.066, "cells": 6}, "refractive_index": {"mean": 1.622, "standard_error": 0.007, "cells": 4}, "static_dielectric_constant": {"mean": 7.511, "standard_error": 0.372, "cells": 4}, "tauc_gap_ev": {"mean": 6.893, "standard_error": 0.048, "cells": 4}, "mean_coordination": {"mean": 4.395, "standard_error": 0.039, "cells": 6}, "mean_bond_length_angstrom": {"mean": 1.937, "standard_error": 0.005, "cells": 6}, "formation_energy_ev_per_atom": {"mean": -2.875, "standard_error": 0.002, "cells": 6}, "reuss_lower_bound_on_youngs_modulus_gpa": 48.802, "neighbours": {"B": {"O": {"number": 3.113, "median_distance_angstrom": 1.387}}, "Ca": {"O": {"number": 6.789, "median_distance_angstrom": 2.409}}, "O": {"B": {"number": 1.529, "median_distance_angstrom": 1.387}, "Ca": {"number": 1.787, "median_distance_angstrom": 2.409}}}, "spectrum": {"note": "Near and below the gap it includes the defect states that so fast a quench leaves.", "photon_energy_ev": [5.9, 6.4, 6.9, 7.4, 7.9, 8.4, 8.9, 9.4, 9.9], "epsilon_2": [0.0, 0.004, 0.03, 0.137, 0.396, 0.863, 1.568, 2.362, 2.826]}, "notes_on_the_results": {"remarks": ["HSE06's highest filled and lowest empty levels at Γ, which may be a defect's, lie 6.23, 6.01, 6.13, 6.08 eV apart in the cells. It puts the six levels on each side of the gap 1.24 eV further apart, on average, than r²SCAN does.", "Tauc's line is fitted to the cells' mean r²SCAN spectrum of independent electrons, raised by that much, where α is 30,000 to 200,000 cm⁻¹. α first reaches 10,000 cm⁻¹ at 7.10 eV and 100,000 cm⁻¹ at 8.05 eV.", "The cells' own indices are 1.633, 1.625, 1.601, 1.629, and those cells' mean density is 2.572 g/cm³."]}, "run_times": ["melt and quench on the learned potential PET-MAD-S 1.6 (with VASP's single points, to correct its pressure), 6 runs (100 atoms): 5,615 to 8,321 s each on 4 vCPUs (AMD EPYC).", "r²SCAN+rVV10 relaxation in VASP, 6 runs (100 atoms): 204 to 2,622 s each on 16 vCPUs (AMD EPYC, Intel Xeon).", "r²SCAN response to a field in VASP, 4 runs (100 atoms): 659 to 1,983 s each on 16 vCPUs (AMD EPYC).", "r²SCAN+rVV10 force constants in VASP, 4 runs (100 atoms): 418 to 787 s each on 16 vCPUs (AMD EPYC, Intel Xeon).", "r²SCAN+rVV10 elastic constants in VASP, 6 runs (100 atoms): 694 to 1,130 s each on 16 vCPUs (AMD EPYC, Intel Xeon).", "HSE06 levels in VASP, 4 runs (100 atoms): 173 to 349 s each on 16 vCPUs (AMD EPYC, Intel Xeon).", "r²SCAN optical spectrum in VASP, 4 runs (100 atoms): 239 to 1,322 s each on 16 vCPUs (AMD EPYC, Intel Xeon)."]}